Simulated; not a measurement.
{"formula": "Ti5VGa2", "space_group": "P-4m2", "property": "electric field gradients and quadrupole couplings", "method": {"name": "r²SCAN", "program": "dft", "known_error": "In our tests on 74 crystals, none a known magnet or with a U, 83 quadrupole couplings lay typically 10% from the measured ones, but small ones can be far off, and in four salts with nearly degenerate d orbitals Fe's Mössbauer splittings were mostly 1.6 to 3 times too large."}, "notes": ["The gradients are for atoms at rest. Vzz is the tensor's principal value of largest size. A coupling is the size of eQVzz/h, for the isotope's tabulated quadrupole moment Q (Stone, IAEA, INDC(NDS)-0833, 2021). A site's number counts its element's sites in the structure's order.", "The remaining notes are on the crystal's structure and ground state.", "r²SCAN can give a metal moments that are too large, or that the real one lacks, and can choose the wrong order."], "caution": "Some of these results are doubtful; see the notes after them.", "structure": {"cell": {"a": 5.029, "c": 5.028}, "sites": [["Ti", "1a", 0, 0, 0], ["Ti", "4k", 0.2485, 0.5, 0.2559], ["V", "1d", 0, 0, 0.5], ["Ga", "2g", 0, 0.5, 0.7502]], "relaxed_in": "r²SCAN", "starting_structure": "a calculated one from the Open Quantum Materials Database"}, "values": {"sites": {"Ti1": {"Vzz_1e21_V_per_m2": 1.26, "asymmetry": 0.1, "isotope": "49Ti", "quadrupole_coupling_size_MHz": 7.5, "highest_NQR_line_MHz": 1.61}, "Ti2": {"Vzz_1e21_V_per_m2": 3.69, "asymmetry": 0.07, "isotope": "49Ti", "quadrupole_coupling_size_MHz": 22.0, "highest_NQR_line_MHz": 4.72}, "V": {"Vzz_1e21_V_per_m2": 3.18, "asymmetry": 0.22, "isotope": "51V", "quadrupole_coupling_size_MHz": 4.0, "highest_NQR_line_MHz": 0.854}, "Ga": {"Vzz_1e21_V_per_m2": 0.79, "asymmetry": 0.02, "Vzz_axis": "at right angles to c", "isotope": "69Ga", "quadrupole_coupling_size_MHz": 3.25, "highest_NQR_line_MHz": 1.62}}}, "ground_state": {"method": "r²SCAN", "program": "dft", "energy_above_hull_meV_per_atom": 33, "magnetic_order": "antiferromagnetic"}, "notes_on_the_results": {"notes": ["Among the atoms of Ga, Vzz lies along 2 different directions.", "By Löwdin's projections, Ga's p orbital along the axis of Vzz holds 1.00 electrons, and the two across it 1.00 each on average. These counts move charge from anions to cations, so they compare only between sites with like neighbours, and to about 0.03 electron. In our tests an imbalance of under 0.2 electron followed the gradient poorly.", "At Ti1, Ti2 and V, a coarser mesh of k-points may change the gradient by up to a quarter, or by 0.04 × 10²¹ V/m² where it is small.", "The gradients are those of the magnetic state, whose order, uneven filling of the orbitals or slight distortion can give a site a gradient or an asymmetry that the structure's symmetry forbids. Where it makes a site's atoms differ, the largest is given. Vzz runs from +0.70 to +0.79 at Ga and from +3.56 to +3.69 at Ti2. An NQR line leaves out the hyperfine field of that order, which would split it.", "The remaining notes are on the crystal's structure and ground state.", "In its magnetic order, a distortion strains the crystal by up to 0.4%, which is averaged out in the structure that is given."]}, "run_times": {"this_property": ["r²SCAN single point with electric field gradients, 2 runs (16 atoms, spin-polarised): 2.3 min (392 k-points) and 4.1 min (800 k-points) on 16 vCPUs (AMD EPYC).", "r²SCAN single point (16 atoms, 360 k-points, spin-polarised): 2.6 min on 16 vCPUs (AMD EPYC).", "Together these used 2.4 vCPU-hours."]}}